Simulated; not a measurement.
{"material": "HfB₂ on AlGaN₂(000-1)", "family": "contacts to nitride semiconductors", "design": {"semiconductor": "AlGaN2", "face": "(000-1)", "contact": "HfB2"}, "name": "HfB₂ on AlGaN₂(000-1)", "semiconductor": "AlGaN2", "semiconductor_face": "(000-1)", "contact": "HfB2", "contact_structure": "AlB₂ type", "contact_space_group": "P6/mmm", "spin": "none, so any magnetic order is left out", "terminating_element": null, "segregated_element": null, "method": "Periodic cells of alternating semiconductor and contact, each with two interfaces and its own orientation of the contact, which takes the strain. The learned potential PET-MAD chose each cell's endings and arrangement. Our DFT code then relaxed all but the semiconductor's middle in r²SCAN (PAW, 480 eV). A barrier joins r²SCAN's Fermi level to the bulk's HSE06 band edges through the electrostatic potential in that middle, with spin–orbit coupling in the valence edge. It is the named face's, and the interface energy is the mean of that face's and the opposite one's. The interface energy is against the bulk semiconductor and the strained contact, whose strain energy is the learned potential's, at the chemical potentials given, which are in the middle of any range that is left free, and against the pure element for any added atoms. That with no reservoir has each cell at the potentials that favour it least, of those that the two crystals allow with the difference between the two mixed elements held as given. A relaxation has settled once its forces are under 0.12 eV/Å and the next step promises under 0.03 eV, or once they are under 0.35 eV/Å and two steps have gained under 0.03 eV.", "check_against_measurements": {"summary": "This method failed its comparison with measurements on such contacts. Against published electron barriers of 13 contacts on GaN and AlN, it was 1.16 eV off (root mean square), though studies of n-type and p-type layers differ by more than that among themselves. Within one study, the difference between two contacts was 1.00 eV off, which is worse than the 0.42 eV of predicting none. AlGaN₂, BN, most compounds and interface energies are unchecked. That comparison came before the search was made to favour stoichiometric faces, and a rerun of most of its cases was still worse than predicting none. The calculated gaps of GaN and AlN are 3.15 and 5.61 eV, against a measured 3.43 (Liu et al., MRS Proceedings) and 6.02 (Physical Review B 82, 075208, 2010). So these values are this method's, and aren't known to be a real contact's.", "properties": {}}, "notes": ["with one cell, the barrier is that of the arrangement found, and another search could give a different one", "across this face the ordered alloy is a stack of pure planes, and each face is tried with only three of its four endings, so which parent compound's layer the contact meets, and a surplus of up to a plane, needn't be a preference", "on this polar face the barrier is rough, as the potential's slope in the semiconductor's middle is followed in a straight line to the face", "every interface is clean and at 0 K; the search lets the outer 3 to 4 Å of each crystal mix, which for a reactive metal can take up most or all of the contact, as that may be only 11 Å thick", "the search is short and can miss the lowest arrangement, and the barriers have no image lowering or band bending", "the k-mesh is shifted to leave out the zone's centre, so states at a band's very edge aren't sampled; a negative barrier means that the Fermi level lies in the band, and its size is rough", "VASP supplied the band edges' small steps from the k-mesh to the true extrema, and the spin–orbit shift", "the two mixed elements' chemical potentials differ as the energies of formation of AlN and GaN do, or as nearly as the contact allows", "in choosing the cells, any more or less N than a stoichiometric face has was priced at whichever end of the semiconductor's range of chemical potentials favours it least", "AlGaN₂ is an ordered crystal, which stands for the alloy with equal parts", "the search could add or remove outer atoms, so the element that meets the contact needn't be the one that usually ends this face"], "caution": "Some of these results are doubtful; see the notes after them.", "electron_barrier_eV": 3.71, "hole_barrier_eV": 0.48, "hse06_band_gap_eV": 4.18, "interface_energy_J_per_m2": 0.11, "interface_energy_with_no_reservoir_J_per_m2": 2.41, "values_are": "means over the cells", "cells_without_a_result": 0, "barrier_standard_error_eV": 0.27, "barrier_standard_error_is": "from the 0.27 eV by which such a contact's cells usually scatter", "chemical_potentials_against_the_elements_eV": {"Al": -2.6, "Ga": -0.65, "N": -0.65, "Hf": -1.6, "B": -0.8}, "cells": [{"contact_face": "(0001)", "contact_strains_percent": [0.3, 0.3], "area_angstrom2": 25.7, "formula": "Al11B24Ga12Hf15N27", "electron_barrier_eV": 3.71, "hole_barrier_eV": 0.48, "interface_energy_J_per_m2": 0.11, "rough_electron_barrier_at_the_opposite_face_eV": 1.95, "k_mesh": [6, 6, 1], "largest_force_eV_per_angstrom": 0.063, "relaxation_settled": true, "thickest_mixed_layer_angstrom": 0.0, "contact_atoms": 39, "contact_atoms_over_3.6_angstrom_from_the_semiconductors": 22, "structure_from_the_learned_potential": {"lattice_angstrom": [[4.718, 2.724, 0.0], [-4.718, 2.724, 0.0], [0.007, 1.826, 37.083]], "species": ["B", "B", "B", "B", "B", "B", "Hf", "Hf", "Hf", "N", "N", "N", "Ga", "Ga", "Ga", "N", "N", "N", "Al", "Al", "Al", "N", "N", "N", "Ga", "Ga", "Ga", "N", "N", "N", "Al", "Al", "Al", "N", "N", "N", "Ga", "Ga", "Ga", "N", "N", "N", "Al", "Al", "Al", "N", "N", "N", "Ga", "Ga", "Ga", "N", "N", "N", "Al", "Al", "N", "N", "N", "Hf", "Hf", "Hf", "B", "B", "B", "B", "B", "B", "Hf", "Hf", "Hf", "B", "B", "B", "B", "B", "B", "Hf", "Hf", "Hf", "B", "B", "B", "B", "B", "B", "Hf", "Hf", "Hf"], "cartesian_positions_angstrom": [[0.0, 3.628, -12.82], [3.146, 3.628, -12.82], [-3.145, 3.628, -12.82], [-0.0, 1.812, -12.769], [1.572, 4.536, -12.769], [-1.573, 4.536, -12.769], [-1.572, 2.724, -10.946], [0.0, 5.448, -10.946], [1.573, 2.724, -10.946], [0.001, 3.629, -9.875], [-3.145, 3.629, -9.875], [3.146, 3.629, -9.875], [0.001, 3.63, -7.921], [1.574, 0.906, -7.921], [-1.572, 0.906, -7.921], [1.573, 2.722, -7.281], [0.0, -0.002, -7.281], [-1.572, 2.722, -7.281], [-1.572, 2.723, -5.377], [0.001, -0.001, -5.377], [1.574, 2.723, -5.377], [-3.145, 3.631, -4.816], [-1.572, 0.907, -4.816], [0.0, 3.631, -4.816], [-3.145, 3.632, -2.846], [-1.573, 0.908, -2.846], [0.0, 3.632, -2.846], [-1.573, 2.724, -2.178], [0.0, 0.0, -2.178], [1.573, 2.724, -2.178], [-1.573, 2.724, -0.286], [0.0, 0.0, -0.286], [1.573, 2.724, -0.286], [-3.145, 3.632, 0.286], [-1.573, 0.908, 0.286], [0.0, 3.632, 0.286], [-3.145, 3.632, 2.252], [-1.573, 0.908, 2.252], [0.0, 3.632, 2.252], [-1.573, 2.724, 2.919], [0.0, 0.0, 2.919], [1.573, 2.724, 2.919], [-1.572, 2.724, 4.812], [0.001, 0.0, 4.813], [1.574, 2.724, 4.84], [-3.145, 3.612, 5.38], [-1.555, 0.918, 5.38], [-0.016, 3.641, 5.379], [0.039, 3.612, 7.348], [1.573, 0.954, 7.35], [3.106, 3.611, 7.351], [1.571, 2.724, 7.916], [-4.718, 2.726, 8.036], [-1.572, 2.726, 8.036], [0.006, 0.006, 9.851], [-1.567, 2.728, 9.851], [-3.141, 3.446, 10.779], [-1.404, 1.005, 10.779], [-0.16, 3.73, 10.782], [3.102, 1.842, 12.156], [1.574, 4.49, 12.156], [0.046, 1.843, 12.159], [-1.57, 2.725, 13.83], [-4.714, 2.724, 13.83], [1.576, 2.725, 13.861], [-3.143, 3.623, 13.899], [-1.563, 0.913, 13.899], [-0.006, 3.637, 13.9], [0.001, 1.817, 15.611], [-3.143, 1.82, 15.611], [3.15, 1.817, 15.611], [0.004, 0.002, 17.342], [1.577, 2.726, 17.341], [-1.568, 2.726, 17.342], [-1.569, 0.909, 17.343], [0.004, 3.633, 17.343], [1.577, 0.91, 17.343], [0.004, 1.82, 19.077], [-3.141, 1.82, 19.077], [3.15, 1.82, 19.077], [0.006, 0.004, 20.804], [1.578, 2.728, 20.804], [-1.567, 2.728, 20.804], [-1.567, 0.911, 20.811], [0.005, 3.635, 20.811], [1.578, 0.911, 20.811], [0.006, 1.821, 22.536], [-3.14, 1.821, 22.536], [3.151, 1.821, 22.536]]}, "structure_relaxed_in_r2scan": {"lattice_angstrom": [[4.718, 2.724, 0.0], [-4.718, 2.724, 0.0], [0.003, 1.825, 37.107]], "species": ["B", "B", "B", "B", "B", "B", "Hf", "Hf", "Hf", "N", "N", "N", "Ga", "Ga", "Ga", "N", "N", "N", "Al", "Al", "Al", "N", "N", "N", "Ga", "Ga", "Ga", "N", "N", "N", "Al", "Al", "Al", "N", "N", "N", "Ga", "Ga", "Ga", "N", "N", "N", "Al", "Al", "Al", "N", "N", "N", "Ga", "Ga", "Ga", "N", "N", "N", "Al", "Al", "N", "N", "N", "Hf", "Hf", "Hf", "B", "B", "B", "B", "B", "B", "Hf", "Hf", "Hf", "B", "B", "B", "B", "B", "B", "Hf", "Hf", "Hf", "B", "B", "B", "B", "B", "B", "Hf", "Hf", "Hf"], "cartesian_positions_angstrom": [[0.0, 3.63, -12.834], [3.145, 3.63, -12.834], [-3.145, 3.63, -12.834], [0.0, 1.814, -12.768], [1.573, 4.538, -12.768], [-1.573, 4.538, -12.768], [-1.573, 2.725, -10.954], [0.0, 5.449, -10.954], [1.573, 2.726, -10.955], [0.0, 3.63, -9.877], [-3.145, 3.63, -9.877], [3.146, 3.63, -9.877], [0.0, 3.63, -7.929], [1.573, 0.906, -7.929], [-1.572, 0.906, -7.929], [1.573, 2.722, -7.278], [0.0, -0.002, -7.278], [-1.572, 2.722, -7.278], [-1.572, 2.723, -5.378], [0.0, -0.001, -5.378], [1.573, 2.723, -5.378], [-3.145, 3.631, -4.814], [-1.572, 0.907, -4.814], [0.0, 3.631, -4.814], [-3.145, 3.632, -2.846], [-1.573, 0.908, -2.846], [0.0, 3.632, -2.846], [-1.573, 2.724, -2.178], [0.0, 0.0, -2.178], [1.573, 2.724, -2.178], [-1.573, 2.724, -0.286], [0.0, 0.0, -0.286], [1.573, 2.724, -0.286], [-3.145, 3.632, 0.286], [-1.573, 0.908, 0.286], [0.0, 3.632, 0.286], [-3.145, 3.632, 2.252], [-1.573, 0.908, 2.252], [0.0, 3.632, 2.252], [-1.573, 2.724, 2.919], [0.0, 0.0, 2.919], [1.573, 2.724, 2.919], [-1.573, 2.723, 4.812], [0.0, -0.001, 4.812], [1.573, 2.723, 4.84], [-3.145, 3.613, 5.376], [-1.557, 0.916, 5.376], [-0.015, 3.64, 5.376], [0.036, 3.61, 7.35], [1.573, 0.947, 7.35], [3.11, 3.61, 7.35], [1.572, 2.722, 7.916], [-4.718, 2.722, 8.027], [-1.572, 2.722, 8.027], [0.002, -0.004, 9.846], [-1.571, 2.721, 9.846], [-3.144, 3.441, 10.761], [-1.407, 0.996, 10.763], [-0.161, 3.72, 10.763], [3.11, 1.844, 12.137], [1.576, 4.5, 12.14], [0.041, 1.844, 12.136], [-1.57, 2.726, 13.819], [-4.715, 2.727, 13.819], [1.576, 2.727, 13.836], [-3.142, 3.631, 13.897], [-1.564, 0.915, 13.898], [-0.002, 3.639, 13.898], [0.004, 1.821, 15.606], [-3.142, 1.82, 15.606], [3.148, 1.821, 15.606], [0.003, 0.005, 17.336], [1.576, 2.729, 17.34], [-1.569, 2.729, 17.336], [-1.569, 0.914, 17.362], [0.003, 3.638, 17.361], [1.576, 0.912, 17.361], [0.003, 1.822, 19.09], [-3.142, 1.822, 19.091], [3.149, 1.822, 19.091], [0.003, 0.005, 20.809], [1.576, 2.729, 20.81], [-1.569, 2.729, 20.81], [-1.569, 0.915, 20.829], [0.003, 3.639, 20.829], [1.576, 0.915, 20.828], [0.004, 1.822, 22.554], [-3.142, 1.822, 22.554], [3.148, 1.822, 22.554]]}}], "notes_on_the_results": {"notes": ["in cell 1 the two interfaces together hold much more N than the semiconductor's formula gives, as the search could add and remove atoms; a real contact with less N to draw on could have another barrier", "at hole barriers under 0.60 eV the Fermi level is inside r²SCAN's own valence band, whose holes may hold the barrier up", "the search could add or remove atoms at the chemical potentials given, as if from a reservoir, and the interface energy includes what that gained; had the two crystals been their only source, with pure elements left over or the alloy's proportions shifted, the same cells would give 2.41 J/m², or less if those elements reacted in turn"]}, "run_times": ["structure search with the learned potential PET-MAD, 2 runs (89 to 209 atoms): 428 to 784 s each on 16 vCPUs (AMD EPYC).", "r²SCAN relaxation in our DFT code (89 atoms): 155 s on 16 vCPUs (Intel Xeon).", "r²SCAN single point in our DFT code (89 atoms): 431 s on 16 vCPUs (Intel Xeon)."]}